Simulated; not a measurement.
{"formula": "KAs4O6(N3)", "space_group": "P6/mmm", "property": "band gap under pressure", "method": {"name": "r²SCAN, from cells of slightly less and more volume with the shape and atoms relaxed, at 0 K", "program": "dft", "known_error": "In our tests of r²SCAN on nine mostly stiff crystals without moments, the gap's dE/d ln V was on average 1.0 eV from the measured one and its dE/dP 7 meV per GPa, though a soft crystal's error per GPa can be many times that."}, "notes": ["The remaining notes are on the crystal's structure and ground state.", "r²SCAN makes azides too stable beside N₂. So an azide can seem stable though the real one would release energy by giving off N₂.", "The gap in r²SCAN is typically 20 to 30% too narrow, by our tests."], "caution": "Some of these results are doubtful; see the notes after them.", "values": {"gap_slope_with_pressure_meV_per_GPa": 136, "gap_slope_with_log_volume_eV": -3.45, "least_direct_gap_slope_with_log_volume_eV": -0.68, "hydrostatic_bulk_modulus_GPa": 25.5}, "structure": {"cell": {"a": 5.237, "c": 9.551}, "sites": [["K", "1a", 0, 0, 0], ["As", "4h", "1/3", "2/3", 0.2714], ["O", "6i", 0.5, 0, 0.1698], ["N", "1b", 0, 0, 0.5], ["N", "2e", 0, 0, 0.3767]], "relaxed_in": "r²SCAN", "starting_structure": "a measured one from the Crystallography Open Database"}, "ground_state": {"method": "r²SCAN", "program": "dft", "energy_above_hull_meV_per_atom": 99, "band_gap_eV": 3.36, "magnetic_order": "none"}, "notes_on_the_results": {"notes": ["With 2% less and more volume (steps of 0.02 in ln V), and the shape and atoms relaxed, the pressure changes by +0.54 and −0.48 GPa, which is a bulk modulus of 25.5 GPa. Each 1% of volume changes a by 0.09% and c by 0.83%.", "The r²SCAN gap changes by +69 meV when squeezed and by −69 meV when stretched, so dE/d ln V is −3.45 eV and dE/dP is 135.7 meV per GPa.", "The least direct gap changes by +12 meV when squeezed and by −15 meV when stretched, so its dE/d ln V is −0.68 eV and its dE/dP is 26.6 meV per GPa.", "A slope of under 1 eV in the volume is within the method's error, so even its sign is unsure."]}, "run_times": {"this_property": ["r²SCAN relaxation in a fixed cell, 5 runs (14 atoms, 196 k-points): from 5 s (1 step) to 7 s (4 steps) on 16 vCPUs (AMD EPYC), summing to 31 s.", "r²SCAN single point with band energies, 3 runs (14 atoms, 75 k-points, bands at 27 k-points): 10 s each on 4 vCPUs (AMD EPYC), summing to 30 s.", "Together these used 10 vCPU-minutes."]}}